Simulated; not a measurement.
{"formula": "BaMg3(CO3)4", "space_group": "R32", "property": "point defect", "of": {"defect": "K on Ba's site"}, "method": {"name": "HSE06 supercell at one k-point, with the atoms held where r²SCAN left them after a search in PBEsol, and corrected for its size", "program": "VASP 6.6.1, with our DFT code for the band gap and the permittivities, and pydefect 0.10.1 for the correction"}, "notes": ["Charges from +1 to −1 were calculated, in a supercell of 80 atoms whose images lie 9.6 Å apart. There, at one mean-value k-point, away from Γ, VASP relaxed eight defect structures with PBEsol, and then, with r²SCAN, the best at each charge that the defect held. A relaxation stops, often at its first step in the second functional, once it is predicted to gain under 4 meV more in the first or 8 meV in the second, and that gain is counted. One that runs out of steps may have up to 50 meV left. The size correction (after Kumagai and Oba) uses a static permittivity of 8 to 20 by axis.", "Only the nearest neighbours are listed, so longer bonds may be left out.", "The remaining notes are on the crystal's structure and ground state.", "The gap in r²SCAN is typically 20 to 30% too narrow, by our tests."], "caution": "Some of these results are doubtful; see the notes after them.", "values": {"host_band_gap_eV": 6.81, "stable_charges": null, "transition_levels": [{"charges": "0/-1", "above_valence_band_eV": null, "below_conduction_band_eV": null}]}, "structure": {"cell": {"a": 9.638, "c": 8.128}, "sites": [["Ba", "3a", 0, 0, 0], ["Mg", "9d", 0.5488, 0, 0], ["C", "3b", 0, 0, 0.5], ["C", "9e", 0.4496, 0, 0.5], ["O", "9e", 0.5854, 0, 0.5], ["O", "9e", 0.8659, 0, 0.5], ["O", "18f", 0.0121, 0.2164, 0.2007]], "relaxed_in": "r²SCAN", "starting_structure": "a calculated one from the Alexandria database"}, "ground_state": {"method": "r²SCAN", "program": "our DFT code", "energy_above_hull_meV_per_atom": 36, "magnetic_order": "none"}, "notes_on_the_results": {"notes": ["VASP then ran HSE06 on two of the defect's structures and on the perfect cell, with the atoms held. Those are the states that were stable in r²SCAN or might become so, and the hybrid hasn't tested any other charge. The valence-band top is the perfect cell's highest level, moved by r²SCAN's step from its k-point to the true top, and the gap of 6.8 eV is HSE06's by our DFT code.", "The study in r²SCAN has these doubts. A hole traps itself beside it by 1.30 eV, and in the perfect crystal by 1.21 eV, so the defect hardly binds it, and the energy and levels at a charge of 0 aren't counted. The hybrid ran only on its structures, so a level beside a charge of 0 isn't settled here either.", "As the Fermi level rises through the gap, the defect's charge seems to go from 0 to −1. (0/−1) isn't settled: at a charge of 0, the study in r²SCAN, with self-interaction taken out, traps its hole, and the hybrid binds it less than that study does, and by under 0.6 eV if at all, on a structure from that study. It isn't known whether the defect can turn positive.", "Counting from the valence-band top, the study from r²SCAN's energies, in the same gap, has (0/−1) at 1.30 eV. That study's energy at a charge of 0 isn't plain r²SCAN's, whose self-interaction tends to spread a carrier. The trapped hole's energy is taken from its orbital, as calculated in the same structure without that carrier. Not all of that study's levels are settled.", "At a charge of −1, it has 6 O at 2.58 Å and 6 C at 3.10 Å, where Ba had 6 O at 2.60 Å and 6 C at 3.13 Å.", "With self-interaction taken out, the study in r²SCAN traps a hole 1.30 eV from the valence-band top, at a charge of 0. Methods can differ by half an eV or more on such a carrier, even on one structure.", "These further numbers aren't settled. A state at a charge of 0 isn't counted, since a carrier is bound less than in r²SCAN with its self-interaction taken out. If it is counted, then by HSE06's own states, at 0 and −1, (0/−1) lies 0.26 eV above the valence-band top.", "No starting structure put a second hole into the first one's distortion, so a state with two may lie lower than any here, which would deepen its level or add one.", "HSE06 often makes so wide a gap too narrow, by a few tenths of an eV or, in the widest, by over 2 eV, so levels may lie further from one edge or both than is given, and one just inside the true gap may be missed."], "on_the_method": {"known_error": "Only two deep acceptors' levels were checked, which were 0.06 and 0.13 eV deeper than measured."}}, "run_times": {"this_property": ["Our DFT code, r²SCAN single point (20 atoms, 54 k-points): 11 s on 4 vCPUs (AMD EPYC).", "Our DFT code, HSE06 single point with band energies (20 atoms, 3×3×3 k-mesh, bands at 4 k-points): 45 s on 16 vCPUs (AMD EPYC).", "Our DFT code, r²SCAN single point with band energies (20 atoms, 100 k-points, bands at 4 k-points): 13 s on 4 vCPUs (AMD EPYC).", "Our DFT code, r²SCAN DFPT Γ-point phonons, permittivity and Born charges with their ground state (20 atoms, 54 k-points, further k-points of its own for the field's response): 33 s on 16 vCPUs (AMD EPYC).", "pydefect, finite-size charge corrections, 13 runs: 2 to 4 s each on 4 vCPUs, summing to 32 s.", "Its runs, timed or not, include those on the perfect crystal, and the semilocal search for the defect's structures."]}}